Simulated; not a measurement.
{"series": "Ir adatoms on monolayer h-BN, under strain", "what_changes": "the biaxial strain", "about": "These values are gathered from the members' own records, and the series may have further members that aren't given here. A pair of members is compared in the methods that have both. The methods disagree on it if two put it in opposite orders, each by more than any stated margin, and it's otherwise too close to tell if one is within that margin. Signs are counted likewise. A percentage is null where the mean size is within the margin. Agreement between methods doesn't show that they're right.", "quantities": [{"quantity": "barrier for hopping, in the easiest direction, in eV", "methods_and_checks": ["Plane-wave PAW in the DFT code. Sites and paths were searched on a learned potential that was corrected to each member's first method, and were converged in every semilocal one, while any hybrid's values are single points. A barrier for hopping is the highest saddle on the lowest route that was found from the adatom's lowest site to a copy of it, less that site's energy. On flat faces, mostly of metals, r²SCAN+rVV10's barriers have a median error of 26% against 87 measurements, which misses our mark of 20%. Only 9 of them weren't on metals."], "members": [{"member": "no strain", "note": "Its own record lists a doubt.", "r²SCAN+rVV10": 0.171, "rev-vdW-DF2": 0.412, "HSE06": 0.083}, {"member": "1.5% of biaxial tension", "note": "Its own record lists a doubt.", "rev-vdW-DF2": 0.415, "PBEsol": 0.314}, {"member": "3% of biaxial tension", "note": "Its own record lists a doubt.", "rev-vdW-DF2": 0.406, "PBEsol": 0.303}], "agreement": {"margin": 0.02, "all methods": {"on_each_member's_sign": {"agree": 3, "disagree": 0}, "on_each_pair's_order": {"agree": 0, "disagree": 0, "too_close_to_tell": 1}}, "PBEsol against rev-vdW-DF2": {"on_each_member's_sign": {"agree": 2, "disagree": 0}, "on_each_pair's_order": {"agree": 0, "disagree": 0, "too_close_to_tell": 1}, "mean_difference": -0.102, "mean_absolute_difference_as_percent_of_the_mean_size": 24.8, "mean_absolute_difference_in_changes_between_members_as_percent_of_their_mean_size": null}}}, {"quantity": "adsorption energy, in eV", "methods_and_checks": ["Plane-wave PAW in the DFT code. Sites and paths were searched on a learned potential that was corrected to each member's first method, and were converged in every semilocal one, while any hybrid's values are single points. An adsorption energy is from the clean slab and the free atom, and is negative where the atom binds. Against 26 measured adsorption energies of metal atoms, nearly all on metals, r²SCAN+rVV10's median error is 26% (0.53 eV; always guessing the measured median gives 15%), and it binds too strongly in 21. That misses our mark of 10%."], "members": [{"member": "no strain", "note": "Its own record lists a doubt.", "r²SCAN+rVV10": -1.061, "rev-vdW-DF2": -1.318, "PBEsol": -1.632, "HSE06+D3(BJ)": -0.78}, {"member": "1.5% of biaxial tension", "note": "Its own record lists a doubt.", "r²SCAN+rVV10": -1.151, "rev-vdW-DF2": -1.415, "PBEsol": -1.752, "HSE06+D3(BJ)": -0.86}, {"member": "3% of biaxial tension", "note": "Its own record lists a doubt.", "r²SCAN+rVV10": -1.248, "rev-vdW-DF2": -1.527, "PBEsol": -1.884, "HSE06+D3(BJ)": -0.946}], "agreement": {"margin": 0.02, "all methods": {"on_each_member's_sign": {"agree": 3, "disagree": 0}, "on_each_pair's_order": {"agree": 3, "disagree": 0}}, "rev-vdW-DF2 against r²SCAN+rVV10": {"on_each_member's_sign": {"agree": 3, "disagree": 0}, "on_each_pair's_order": {"agree": 3, "disagree": 0}, "mean_difference": -0.267, "mean_absolute_difference_as_percent_of_the_mean_size": 23.1, "mean_absolute_difference_in_changes_between_members_as_percent_of_their_mean_size": 11.8}, "PBEsol against r²SCAN+rVV10": {"on_each_member's_sign": {"agree": 3, "disagree": 0}, "on_each_pair's_order": {"agree": 3, "disagree": 0}, "mean_difference": -0.603, "mean_absolute_difference_as_percent_of_the_mean_size": 52.3, "mean_absolute_difference_in_changes_between_members_as_percent_of_their_mean_size": 34.8}, "HSE06+D3(BJ) against r²SCAN+rVV10": {"on_each_member's_sign": {"agree": 3, "disagree": 0}, "on_each_pair's_order": {"agree": 3, "disagree": 0}, "mean_difference": 0.291, "mean_absolute_difference_as_percent_of_the_mean_size": 25.3, "mean_absolute_difference_in_changes_between_members_as_percent_of_their_mean_size": 11.2}}}]}